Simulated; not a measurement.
{"material": "amorphous Fe₄₅B₂₇Co₁₅Ta₁₃", "nominal_atomic_percent": {"B": 27.0, "Co": 15.0, "Fe": 45.0, "Ta": 13.0}, "how_its_cells_were_made": "The learned potential PET-OMat-S 1.0 cooled 4 melts of about 100 atoms (starting temperature 3700 to 4400 K) at 100 to 120 K/ps, with its pressure corrected to DFT's, to 45% of their starting temperature, and then to 300 K in a few ps. VASP, in r²SCAN at one k-point, with collinear spin from a ferromagnetic start, then relaxed each glass's atoms and volume at 0 K. So fast a quench leaves more disorder than a real glass has, and the composition may really crystallise or unmix.", "cell": "Number 2 of 4. One cell's values scatter about the glass's.", "atoms_in_the_cell": {"B": 28, "Co": 15, "Fe": 46, "Ta": 13}, "structure": {"method": "A learned potential's quench, relaxed in r²SCAN by VASP.", "cubic_cell_side_angstrom": 10.273, "positions_angstrom": {"B": [[4.25, 4.8, 2.66], [5.68, 4.5, 6.93], [8.22, 7.49, 1.13], [4.63, 3.11, 2.67], [7.82, 7.41, 5.3], [0.37, 7.69, 8.75], [1.93, 1.4, 6.69], [1.99, 6.37, 0.66], [0.17, 0.95, 4.31], [3.79, 7.52, 4.02], [4.09, 2.0, 9.08], [8.12, 2.23, 7.73], [7.38, 6.3, 2.08], [7.07, 1.07, 4.49], [5.09, 9.25, 7.25], [9.35, 7.99, 4.53], [9.36, 4.22, 4.53], [0.9, 2.56, 9.35], [8.57, 2.35, 1.94], [2.38, 0.26, 0.69], [4.62, 0.5, 8.19], [0.45, 4.6, 5.99], [0.97, 5.87, 1.98], [5.97, 4.68, 10.0], [7.11, 9.99, 3.26], [2.17, 4.32, 5.74], [3.33, 7.42, 0.41], [0.64, 8.02, 5.51]], "Co": [[8.85, 0.7, 2.96], [10.2, 9.63, 8.53], [3.79, 5.09, 6.71], [9.01, 3.73, 6.57], [7.49, 9.52, 1.19], [2.53, 2.19, 0.08], [0.67, 0.67, 10.11], [1.7, 8.43, 7.4], [1.59, 6.28, 6.22], [6.74, 2.82, 6.24], [7.12, 4.11, 8.31], [7.66, 5.62, 4.02], [10.23, 2.6, 0.88], [8.86, 1.57, 5.51], [3.01, 6.38, 2.33]], "Fe": [[0.94, 2.64, 5.49], [10.23, 1.67, 7.71], [10.21, 2.72, 3.36], [2.52, 8.66, 5.09], [7.45, 8.0, 3.28], [6.84, 8.33, 6.94], [5.28, 9.59, 2.29], [1.33, 7.17, 3.75], [6.2, 1.9, 8.8], [3.35, 5.64, 4.52], [4.83, 3.01, 0.55], [4.5, 0.33, 0.14], [9.59, 6.12, 5.28], [1.22, 1.0, 2.31], [3.08, 3.17, 4.23], [3.49, 10.19, 6.48], [5.76, 6.57, 5.46], [9.56, 7.0, 2.71], [0.43, 9.34, 3.76], [1.07, 4.56, 10.11], [10.23, 6.67, 0.27], [8.27, 0.07, 7.47], [0.57, 10.19, 6.14], [7.76, 3.06, 3.84], [7.8, 5.7, 10.15], [6.14, 0.64, 6.57], [3.97, 8.65, 8.93], [5.37, 6.65, 3.04], [6.25, 4.63, 1.87], [1.02, 4.85, 3.92], [3.94, 7.52, 6.66], [1.81, 8.7, 10.03], [9.35, 8.03, 6.78], [6.23, 9.6, 9.03], [3.65, 1.3, 2.27], [8.14, 9.59, 5.1], [4.35, 4.11, 8.76], [2.41, 0.58, 8.5], [7.49, 3.26, 0.4], [4.08, 5.42, 0.47], [2.39, 0.8, 4.48], [1.57, 3.75, 7.74], [7.59, 5.9, 6.82], [9.3, 3.45, 9.09], [5.05, 1.61, 4.38], [5.6, 6.3, 8.37]], "Ta": [[9.22, 4.64, 1.92], [5.29, 9.17, 4.73], [2.25, 3.76, 1.94], [9.96, 9.13, 1.31], [4.03, 2.47, 6.74], [2.93, 8.94, 2.29], [8.39, 0.93, 9.98], [6.38, 1.57, 2.04], [9.86, 5.67, 8.06], [5.56, 4.22, 4.56], [2.49, 6.3, 8.7], [5.75, 7.64, 0.68], [8.26, 8.05, 9.17]]}}, "density": {"method": "The volume that VASP's r²SCAN gave after the learned potential's quench.", "known_error": "Against 31 measured amorphous metals it was 3% high on average, and its root-mean-square error in a change was 9%.", "g_per_cm3": 9.35}}